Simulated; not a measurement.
{"formula": "HfZrO4", "space_group": "Cmmm", "property": "electronic permittivity and Born charges", "method": {"name": "HSE06 perturbation theory, with the ions held, on the structure from r²SCAN", "program": "dft", "known_error": "In our tests of HSE06 on 19 crystals without moments, the electronic permittivity was typically 2% from the measured one, and at worst 35% too low."}, "notes": ["The indices and the reflectance, at normal incidence, hold well below the gap and above the vibrations, and the polarisability is by Clausius and Mossotti's relation. A single permittivity is a mean over directions, and the single index and the reflectance follow from the mean electronic permittivity. The principal indices are listed lowest first, and the birefringence is their spread.", "Tensors have x along a and y in the plane of a and b, and a Born tensor is that of the atom at its site's listed position, with a row for each direction of the field. An element's sites are numbered in the structure's order.", "The structure's stability wasn't tested in HSE06.", "The values leave out spin–orbit coupling.", "The remaining notes are on the crystal's structure and ground state.", "The gap in r²SCAN is typically 20 to 30% too narrow, by our tests."], "caution": "The crystal's structure or ground state is in some doubt; see the notes after the results.", "structure": {"cell": {"a": 6.856, "b": 6.871, "c": 3.239}, "sites": [["Hf", "2a", 0, 0, 0], ["Zr", "2c", 0.5, 0, 0.5], ["O", "4g", 0.3043, 0, 0], ["O", "4j", 0, 0.1935, 0.5]], "relaxed_in": "r²SCAN", "starting_structure": "a calculated one from the Materials Project"}, "values": {"electronic_permittivity": 4.21, "refractive_index": 2.05, "principal_refractive_indices": [2.009, 2.017, 2.131], "birefringence": 0.122, "reflectance_below_the_gap": 0.119, "electronic_polarisability_Å3_per_formula_unit": 9.42, "electronic_permittivity_tensor": [[4.03, 0, 0], [0, 4.07, 0], [0, 0, 4.54]], "born_charges_e": [{"site": "Hf", "mean": 5.58, "tensor": [[5.96, 0, 0], [0, 4.77, 0], [0, 0, 6.02]]}, {"site": "Zr", "mean": 5.58, "tensor": [[4.64, 0, 0], [0, 5.87, 0], [0, 0, 6.24]]}, {"site": "O1", "mean": -2.8, "tensor": [[-3.94, 0, 0], [0, -1.34, 0], [0, 0, -3.11]]}, {"site": "O2", "mean": -2.79, "tensor": [[-1.36, 0, 0], [0, -3.98, 0], [0, 0, -3.02]]}]}, "ground_state": {"method": "r²SCAN", "program": "dft", "energy_above_hull_meV_per_atom": 52, "magnetic_order": "none"}, "notes_on_the_results": {"notes": ["The remaining notes are on the crystal's structure and ground state.", "Another structure of this formula, one from the Materials Project in space group I4_1md, lies 15 meV per atom below the crystal."]}, "run_times": {"this_property": ["HSE06 single point (6 atoms, 45 k-points): 19 s on 16 vCPUs (Intel Xeon).", "HSE06 DFPT permittivity and Born charges with their ground state (6 atoms, 45 k-points, 96-point k-mesh for the field's response in a reduced basis, 36-point k-mesh for the exact exchange in that response): 6.7 min on 16 vCPUs (AMD EPYC).", "Together these used 1.9 vCPU-hours."]}}